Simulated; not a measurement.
{"formula": "Ag5(BF4)F4", "space_group": "I-4", "property": "Pockels effect", "method": {"name": "r²SCAN perturbation theory for χ⁽²⁾, the Raman tensors, the Born charges and the vibrations at Γ, in a clamped cell at 0 K and at low optical frequency", "program": "The DFT code, with our own scripts for combining those by Veithen, Gonze and Ghosez's formula", "known_error": "The error of these figures isn't known, since our tests against measurement counted no such run."}, "notes": ["The remaining notes are on the crystal's structure and ground state.", "r²SCAN puts Cu's and Ag's filled d levels too high, so such a compound's gap is typically 1 to 2 eV too narrow, and can close."], "caution": "Some of these results are doubtful; see the notes after them.", "structure": {"cell": {"a": 6.913, "c": 8.587}, "sites": [["Ag", "2a", 0, 0, 0], ["Ag", "8g", 0.1287, 0.2877, 0.608], ["B", "2c", 0, 0.5, 0.25], ["F", "8g", 0.0031, 0.6673, 0.3414], ["F", "8g", 0.1268, 0.2832, 0.8854]], "relaxed_in": "r²SCAN", "starting_structure": "a calculated one from the Alexandria database"}, "values": {"largest_r_pm_per_V": null, "largest_n3r_pm_per_V": null, "largest_n3r_over_the_permittivity_along_the_field_pm_per_V": null}, "ground_state": {"method": "r²SCAN", "program": "dft", "energy_above_hull_meV_per_atom": 88, "magnetic_order": "none"}, "notes_on_the_results": {"notes": ["This run failed a check, so its figures are only in these notes, as calculated, and aren't given as values. The polar vibrations' springs are so weak, above all that of the one at 21 cm⁻¹, that an error of 0.06 eV/Å² in the force constants could change the result by more than a quarter. That vibration's kinetic energy is 94% Ag.", "The electrons' response keeps r²SCAN's own gap, which is about 1.1 eV on its k-mesh, though a mesh can miss the band edges. The cell is clamped, as above its acoustic resonances, so the part that a piezoelectric strain adds is left out.", "r in pm/V, with its electrons' and its ions' parts in brackets, and x, y and z along a, b and c: r₁₃ = −8.01 (+0.58, −8.60), r₆₃ = −4.46 (−0.86, −3.59), r₅₁ = +2.73 (+0.59, +2.13), r₄₁ = −1.03 (−0.88, −0.15), and symmetry gives the rest.", "The largest coefficient for any polarisation of the light and direction of the field is 9.17 pm/V, for light polarised at θ = 90° from z and φ = 15° from x, and a field along c. The clamped permittivity along that field is 12.3.", "Of that coefficient, taken as positive, the electrons give −0.09 pm/V and the ions +9.26. The ions' largest part comes from the vibration at 21 cm⁻¹ (+8.76 pm/V, with its kinetic energy 94% on Ag). An assumed error of 0.06 eV/Å² in the force constants could change the largest r by about 3.93 pm/V.", "The electrons' refractive index n at low frequency is 1.751 for light polarised across c and 1.737 along it. A field E changes the refractive index n by −n³rE/2.", "The product n³r reaches 49.2 pm/V, for about the same light and field as r.", "The ratio of n³r to the clamped permittivity along the field reaches 3.99 pm/V, for about the same light and field as r.", "The remaining notes are on the crystal's structure and ground state.", "In a separate calculation of its elastic constants at 0 K, a strain lowered the structure's energy, so it came out mechanically unstable. These values are for it undistorted."]}, "run_times": {"this_property": ["r²SCAN DFPT Raman tensors and χ⁽²⁾ with their ground state (14 atoms, 4×4×4 k-mesh, 5×5×5 k-mesh for the density and further k-points of its own for the field's response): 4.4 min on 16 vCPUs (Intel Xeon).", "r²SCAN DFPT Γ-point phonons, permittivity and Born charges with their ground state (14 atoms, 5×5×5 k-mesh, further k-points of its own for the field's response): 81 s on 16 vCPUs (AMD EPYC).", "Together these used 93 vCPU-minutes."]}}